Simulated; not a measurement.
{"formula": "NaYSi2O6", "space_group": "C2/c", "property": "relaxed structure and formation energy", "method": {"name": "r²SCAN", "program": "dft", "known_error": "On oxides and halides in our tests, it missed measured formation enthalpies by 0.07 eV per atom and volumes by 1% on average. Its competing phases and elements may have used any of our builds. Put on one zero, their energies agreed within 0.13 meV per atom in nine of ten, but about one magnetic run in fifty ended in another state."}, "notes": ["A learned potential took the relaxation's first steps, and DFT finished it. No distortion of lower symmetry was looked for, except any that an order of spins or orbitals brings, so the crystal may be unstable against one.", "The hull is built from a list of measured and predicted phases of these elements, in the same method. Most of those were relaxed by a learned potential and then loosely by DFT, which in a few left the potential's cell as it was.", "In our tests the cohesive energies of 22 transition metals missed by 0.4 eV per atom on average, and a compound carries its elements' errors in proportion.", "A label such as Na1 counts that element's sites, in the structure's order.", "The formation energy is relative to bcc Na, hcp Y (ferromagnetic in r²SCAN, unlike the real metal; the moments lower that metal by about 40 meV per Y atom), diamond Si and O₂ molecules.", "The gap in r²SCAN is typically 20 to 30% too narrow, by our tests."], "structure": {"cell": {"a": 8.194, "b": 10.422, "c": 17.525, "beta": 100.31}, "sites": [["Na", "4e", 0, 0.1216, 0.25], ["Na", "8f", 0.182, 0.1897, 0.0836], ["Y", "4e", 0, 0.6078, 0.25], ["Y", "8f", 0.1908, 0.4507, 0.5713], ["Si", "8f", 0.0092, 0.172, 0.5998], ["Si", "8f", 0.1319, 0.3279, 0.3979], ["Si", "8f", 0.2336, 0.1191, 0.7436], ["O", "8f", 0.0017, 0.3228, 0.8785], ["O", "8f", 0.0235, 0.4011, 0.4517], ["O", "8f", 0.0608, 0.0886, 0.6807], ["O", "8f", 0.0913, 0.1794, 0.3833], ["O", "8f", 0.1255, 0.4037, 0.3146], ["O", "8f", 0.1551, 0.1176, 0.9527], ["O", "8f", 0.1727, 0.1577, 0.5556], ["O", "8f", 0.2159, 0.4964, 0.1969], ["O", "8f", 0.2286, 0.2603, 0.7779]], "relaxed_in": "r²SCAN", "before_relaxation": {"source": "a calculated one from the Materials Project", "space_group": "C2/c", "cell": {"a": 8.302, "b": 10.529, "c": 17.855, "beta": 100.88}, "sites": [["Na", "4e", 0, 0.1235, 0.25], ["Na", "8f", 0.1787, 0.1837, 0.083], ["Y", "4e", 0, 0.6077, 0.25], ["Y", "8f", 0.1871, 0.4524, 0.5735], ["Si", "8f", 0.0059, 0.1726, 0.6011], ["Si", "8f", 0.1374, 0.3282, 0.3984], ["Si", "8f", 0.2337, 0.1202, 0.7431], ["O", "8f", 0.005, 0.3236, 0.8776], ["O", "8f", 0.0318, 0.4036, 0.4518], ["O", "8f", 0.0596, 0.0886, 0.6812], ["O", "8f", 0.095, 0.1797, 0.3845], ["O", "8f", 0.1272, 0.4026, 0.3149], ["O", "8f", 0.1588, 0.1174, 0.9508], ["O", "8f", 0.1664, 0.1584, 0.5567], ["O", "8f", 0.2137, 0.4953, 0.1978], ["O", "8f", 0.2284, 0.2611, 0.7772]]}}, "values": {"formation_energy_eV_per_atom": -3.16, "energy_above_hull_meV_per_atom": 3, "cohesive_energy_eV_per_atom": 6.32, "band_gap_eV": 5.69, "gap_is_direct": true, "least_direct_gap_eV": 5.69, "density_g_per_cm3": 3.57, "volume_Å3_per_atom": 12.27, "magnetic_order": "none", "dimensions_of_bonding": 3, "is_polar": false, "nearest_neighbours_Å": {"Si–O": 1.59, "Y–O": 2.23, "Na–O": 2.39}, "neighbours": {"Na1": "8 O at 2.40 to 2.69 Å", "Na2": "6 O at 2.39 to 2.77 Å", "Y1": "8 O at 2.30 to 2.54 Å", "Y2": "7 O (6 at 2.23 to 2.35 and 1 at 2.89 Å) [1 more O at 3.07 Å]", "Si1, Si2 and Si3": "4 O at 1.59 to 1.69 Å [SiO₄ tetrahedron, angles 99 to 118°]", "O1, O2 and O8": "1 Si at 1.60 to 1.62 Å, 2 Y at 2.24 to 2.44 Å and 1 Na at 2.56 to 2.77 Å", "O3": "2 Si at 1.65 and 1.66 Å (122° apart) and 1 Na at 2.60 Å", "O4, O6 and O9": "1 Si at 1.59 Å, 1 Y at 2.23 to 2.30 Å and 2 Na at 2.39 to 2.66 Å", "O5": "2 Si at 1.65 and 1.69 Å (123° apart) and 1 Y at 2.54 Å", "O7": "2 Si at 1.67 Å (123° apart) and 1 Y at 2.89 Å"}, "shortest_distances_of_other_pairs_Å": {"Si–Si": 2.9, "Na–Si": 3.01, "Y–Si": 3.21, "Na–Na": 3.55, "Na–Y": 3.65, "Y–Y": 3.78}, "lowest_mixture_of_other_formulas": [{"formula": "Na3YSi6O15", "space_group": "C2/m", "share_of_atoms": 0.5, "formation_energy_eV_per_atom": -2.981, "structure_is_from": "the Materials Project"}, {"formula": "NaYSiO4", "space_group": "Pnma", "share_of_atoms": 0.28, "formation_energy_eV_per_atom": -3.218, "structure_is_from": "the Materials Project"}, {"formula": "Y2Si2O7", "space_group": "C2/m", "share_of_atoms": 0.22, "formation_energy_eV_per_atom": -3.505, "structure_is_from": "the Materials Project"}], "energy_above_that_mixture_meV_per_atom": 3}, "notes_on_the_results": {"notes": ["Its formula gives only the ratio of its atoms. Judged by their distances, some form Si3O9 groups.", "Through its 8 O, Na1 shares edges with 2 Na, 4 Y and 2 Si, and corners with 6 Si. Through its 6 O, Na2 shares edges with 2 Na, 2 Y and 2 Si, and corners with 4 Y and 2 Si. Through its 8 O, Y1 shares edges with 4 Na, 2 Y and 2 Si, and corners with 6 Si. Through its 7 O, Y2 shares edges with 2 Na, 2 Y and 1 Si, and corners with 4 Na and 6 Si. Through its 4 O, Si1 shares an edge with 1 Na, and corners with 2 Na, 4 Y and 2 Si (Si–O–Si 122 to 123°). Through its 4 O, Si2 shares edges with 1 Na and 1 Y, and corners with 1 Na, 3 Y and 2 Si (Si–O–Si 123°). Through its 4 O, Si3 shares edges with 1 Na and 1 Y, and corners with 2 Na, 2 Y and 2 Si (Si–O–Si 122 to 123°).", "Another structure of this formula, one from the Materials Project in space group P2_1/c, lies 2 meV per atom above the crystal, which counts as a tie, and its volume is about 8% larger.", "The relaxed crystal is itself among the listed phases, one from the Materials Project, and the Materials Project or the COD lists a sample in its space group.", "No moments survive from a start with parallel spins.", "The band gap is direct, at Γ."]}, "run_times": {"relaxation_and_ground_state": ["The learned potential PET-MAD, first guess at the structure, which DFT may not use (60 atoms): 28 s on 4 vCPUs (AMD EPYC).", "r²SCAN single point, 2 runs (60 atoms): 19 s (18 k-points, spin-polarised) and 40 s (60 k-points) on 16 vCPUs.", "r²SCAN relaxation (60 atoms, 18 k-points, 5 steps): 13 s on 16 vCPUs (AMD EPYC).", "r²SCAN single point with band energies, 2 runs (60 atoms, 18 k-points): 11 s (bands at 16 k-points) and 28 s (bands at 44 k-points) on 16 vCPUs (AMD EPYC).", "Together these used 31 vCPU-minutes."]}}